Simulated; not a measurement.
{"formula": "Au3InGaSb", "space_group": "P2_1/m", "property": "optical response and colour of a metal", "method": {"name": "r²SCAN", "program": "dft", "known_error": "In our tests on 21 metals, its reflectance near 633 nm missed the measured one by 4 percentage points in the median, but by 19 to 28 in copper, TiN and AuAl₂, and in an earlier test by 38 in VN."}, "notes": ["The spectrum is that of independent particles, without local fields or spin–orbit coupling. The free electrons' damping isn't calculated, but taken as 0.1 eV. The transitions between bands are smeared by 0.1 eV, and their lifetimes, which would smooth peaks and dips, are left out.", "A reflectance is a flat surface's at normal incidence, and the colour is that of its mirror reflection in daylight. They and ε are means over polarisations. The film is free-standing and has that mean ε, and the sunlight is AM1.5G. The sphere is far smaller than the wavelength, and a value for a range is a mean over photon energy.", "r²SCAN puts the filled d bands of Au too high, so any transitions from them begin too low, in a true metal by some tenths of an eV.", "The lowest plasmon is taken as the first energy at which ε₁ rises through zero with an ε₂ under 2, or under 5 if that zero is sharp. The strongest peak of energy loss can lie far higher. Over 8 eV ε₁ often grazes zero, so the plasmon can be many eV wide, and another zero could have counted. Its energy hasn't been tested against measurement."], "structure": {"cell": {"a": 7.828, "b": 3.892, "c": 8.144, "beta": 94.62}, "sites": [["Au", "2e", 0.1006, 0.25, 0.2071], ["Au", "2e", 0.3824, 0.25, 0.9306], ["Au", "2e", 0.7361, 0.25, 0.5519], ["In", "2e", 0.4714, 0.25, 0.297], ["Ga", "2e", 0.8287, 0.25, 0.9965], ["Sb", "2e", 0.1368, 0.25, 0.6634]], "relaxed_in": "r²SCAN", "starting_structure": "a calculated one from the Alexandria database"}, "values": {"unscreened_plasma_energy_of_free_electrons_eV": 6.05, "least_unscreened_plasma_energy_over_polarisations_eV": 4.7, "polarisation_of_plasmon_and_onset": "in the direction in which the crystal conducts best", "lowest_plasmon_eV": 11.66, "interband_onset_eV": null, "reflectance_percent": {"450 nm": 74, "550 nm": 77, "633 nm": 78, "650 nm": 78}, "permittivity_at_633_nm": {"ε1": -25, "ε2": 22}, "interband_ε2": {"0.5 eV": 156, "0.75 eV": 91, "1 eV": 61, "1.25 eV": 48, "1.5 eV": 38, "2 eV": 21, "3 eV": 9.4, "5 eV": 4.5}, "plasmonic_quality_−ε1/ε2_at_633_nm": 1.1, "colour_CIELAB": {"L*": 90, "a*": 0, "b*": 2, "C*": 2}, "sunlight_absorbed_by_an_opaque_piece_percent": 21, "daylight_through_a_10_nm_film_percent": 18, "width_of_hyperbolic_range_eV": 0.0, "absorption_of_a_small_sphere_in_water_um2_per_um3": {"400 to 700 nm": 10, "700 to 1350 nm": 2.1}, "mean_interband_ε2_from_800_to_2500_nm": 72}, "ground_state": {"method": "r²SCAN", "program": "dft", "energy_above_hull_meV_per_atom": 57, "magnetic_order": "none"}, "notes_on_the_results": {"notes": ["The free electrons' plasma energy is 6.05 eV (6.9 along b, 6.3 at 38° from c and 4.7 at 43° from a). The plasmon is given for light polarised in the direction in which the crystal conducts best. With the transitions between bands, the lowest plasmon lies at 11.66 eV, where that polarisation's ε₁ rises through zero and ε₂, with the free electrons' part, is 1.3.", "For light polarised in the direction in which the crystal conducts best, the ε₂ of the transitions between bands is already over 1 at 0.3 eV, the lowest energy that is looked at, so no onset is given. A clear window, in which it stays under 1 just above the plasmon, is looked for only where the plasmon lies under 5 eV.", "At 633 nm, by axis, ε is −32 + 22i at 36° from a, −26 + 21i along b and −16 + 24i at 41° from c. Depending on the polarisation, the reflectance runs from 71 to 83%, a contrast of 11 points by the unrounded values.", "The absorption of a small sphere of it in water has no strong, clear peak between 0.5 and 5 eV, but rises to 118 μm² per μm³ by 5 eV. The sphere's plasmon needs ε₁ near −3.5 and a small ε₂."]}, "run_times": {"this_property": ["r²SCAN single point with independent-particle optics (12 atoms, 252 k-points, 171 bands, k·p interpolation between the k-points): 55 s on 16 vCPUs (AMD EPYC)."]}}